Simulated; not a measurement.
{"formula": "CuS2O7", "space_group": "P-1", "property": "altermagnetism and spin splitting", "method": {"name": "r²SCAN+U (U = 3 eV on Cu)", "program": "dft", "known_error": "Its classing of a given order agreed with a second analysis for all 137 antiferromagnets in our tests, so it is as sure as the calculated order and structure."}, "notes": ["The remaining notes are on the crystal's structure and ground state.", "In our tests on ten oxides and oxychlorides of divalent Cu, the gap in r²SCAN with a U missed measured ones by 0.4 eV on average, and was from 1.0 too narrow to 0.4 too wide.", "r²SCAN+U can choose the wrong magnetic order, or give one to a crystal that really has none."], "values": {"is_altermagnet": false, "largest_spin_moment_within_a_sphere_μB": 0.78}, "structure": {"cell": {"a": 5.021, "b": 6.792, "c": 8.188, "alpha": 88.44, "beta": 90.02, "gamma": 77.78}, "sites": [["Cu", "1a", 0, 0, 0], ["Cu", "1h", 0.5, 0.5, 0.5], ["S", "2i", 0.0433, 0.6339, 0.7404], ["S", "2i", 0.3723, 0.2469, 0.8142], ["O", "2i", 0.0804, 0.2036, 0.1556], ["O", "2i", 0.1466, 0.4678, 0.333], ["O", "2i", 0.1624, 0.1271, 0.8206], ["O", "2i", 0.2238, 0.4729, 0.871], ["O", "2i", 0.2446, 0.6913, 0.6296], ["O", "2i", 0.4145, 0.8069, 0.0668], ["O", "2i", 0.4542, 0.2683, 0.6454]], "relaxed_in": "r²SCAN+U (U = 3 eV on Cu)", "starting_structure": "a guess, made by putting other elements into another crystal's structure, and relaxing or resizing it with learned potentials"}, "ground_state": {"method": "r²SCAN+U", "program": "dft", "energy_above_hull_meV_per_atom": 0, "magnetic_order": "antiferromagnetic"}, "notes_on_the_results": {"notes": ["In the calculated order, spins are parallel out to 5.02 Å, and opposed in all of the Cu1–Cu2 pairs at 5.50 Å and in none at 5.63 Å. An element's sites are numbered as they come in the structure. The real crystal's pattern can be another.", "It isn't an altermagnet, since a translation takes one spin's atoms to the other's, which makes the two spins' bands the same at every k-point. None of the orders that were searched is one."]}}